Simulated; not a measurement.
{"material": "amorphous La₀.₉Sr₀.₁O₁.₄₅ on Si", "family": "amorphous insulators on silicon, germanium and other cubic channels", "design": {"channel": "Si", "host": "La", "guest": "Sr", "share": 0.1, "nitrogen": 0}, "what": "band alignment of amorphous La₀.₉Sr₀.₁O₁.₄₅ and Si(001), as the mean of 10 stacks", "method": "A stack is periodic, with two abrupt interfaces on Si(001), and has no native oxide, interlayer or hydrogen. No fixed charge is added. The insulator has just enough extra anions to take the electrons of the faces' cut bonds. The insulator was melted and quenched between the faces by the learned potential PET-MAD, with every mass set to 25 u, under restraints that keep the channel whole, its back bonds free of anions, the anions apart and the film unpolarised. Then r²SCAN relaxed it for up to about eight steps at one k-point, with the channel's inner planes held, and lined up the two sides by the potentials at their atoms. The insulator's edges are medians over 5 cells of the glass alone, which PET-MAD quenched and r²SCAN relaxed. They are from PBE0 with 1/ε∞ of exact exchange, in one snapshot of PET-MAD's zero-point and 300 K vibrations. The channel's edges are HSE06's at r²SCAN's lattice, with the valence edge raised as spin–orbit coupling raises r²SCAN's. The code is our DFT code, but for the channel's lattice and spin–orbit shift and the glass's ε∞, which are VASP's. VASP is version 6.6.1, in our patched build r9 for the channel, and its unpatched build for the permittivity. Stacks and cells of the glass are tested by their structures, with limits of our own, and those that fail are left out of the means. A stack fails if no chain of bonds leads through its insulator, if it holds a molecule of N₂, or if it partly crystallised. A cell of the glass fails for either of the last two reasons, and also counts as partly crystallised if neighbouring cations' bond-order vectors q₆ overlap by over 0.5 on average. One with a bond between two anions is also run in r²SCAN on 2×2×2 k-points, and fails unless it has a gap of at least 0.5 eV there. Any that fail several tests are counted under only one. The method's own check against measurements was made without these tests. In 1 of the 5 cells of the glass that count, the relaxation stopped with a force of over 0.1 eV/Å left. The largest is 0.33 eV/Å. In 1 of the 10 stacks that count, the potential bends inside the channel as if that had lost electrons to the film. The optical permittivity is from r²SCAN in VASP.", "check_against_measurements": {"summary": "This method failed its check, against internal photoemission from one group on 12 channels and photoemission from seven groups on silicon. Between channels, a change in the insulator's conduction edge over the channel's valence edge was 0.68 eV off (root mean square), where 0.5 was allowed and predicting no change gives 0.70. A change of insulator was 0.69 eV off for electrons, against 0.64, and 0.87 for holes, against 0.92. Without silica, both were about twice as far off as predicting no change. Against internal photoemission, the conduction edges of insulators other than silica lay 0.5 eV too low on silicon, on average, and 0.5 eV too high on germanium. Barriers for holes were 0.7 eV too high on average, and Al₂O₃'s and HfO₂'s on silicon 0.9 to 2.3 eV too high. Nine of the alloy channels weren't compared, SiGe among them. The channel's gap, which the barrier for electrons subtracts, is unchecked, as are the density, the permittivity and the bonds.", "properties": {}}, "caveats": ["The potential feels no long-range field, and it sets where the ions near the interface end up, and so the interface's dipole. Melting eight pairs again in r²SCAN moved their mean barriers by up to 0.7 eV, and the standard errors leave that out.", "A stack has a gap if r²SCAN gives it over 0.3 eV at its one k-point. The others are averaged in, and the mean is unsound if they are the majority.", "By our own rule, a cell is partly crystallised if its cations' strongest Bragg peak is over half a perfect crystal's. Glassy ones have 0.15 to 0.4 of it, and some lie between.", "The hybrid's gaps of these glasses can miss those of real films by about 2 eV either way. Silica's is 9.9 eV against a measured 8.9 (Afanas'ev and Stesmans, 2000)."], "against_photoemission": "This very pair wasn't compared. In the check's AlLaO₃ on Si, the insulator's conduction edge over the channel's valence edge is within 0.1 eV of one group's measured value, and the barrier for holes is 0.36 eV above what follows from that group's gap of the insulator. In the check's LaLuO₃ on Si, the insulator's conduction edge over the channel's valence edge is 0.12 eV below one group's measured value, and the barrier for holes is 0.21 eV above what follows from that group's gap of the insulator. In the check's LaScO₃ on Si, the insulator's conduction edge over the channel's valence edge is 0.18 eV below one group's measured value, and the barrier for holes is within 0.1 eV of what follows from that group's gap of the insulator. This design may miss by another amount.", "percent_of_stacks_with_a_gap": 90.0, "channel_gap_ev": 1.117, "values": {"electron_barrier_ev": 1.499, "hole_barrier_ev": 2.243, "insulator_gap_ev": 4.86, "density_g_cm3": 5.687, "optical_permittivity": 3.955}, "standard_errors_of_sampling": {"electron_barrier_ev": 0.198, "hole_barrier_ev": 0.125, "insulator_gap_ev": 0.137, "density_g_cm3": 0.111, "optical_permittivity": 0.082}, "standard_deviation_between_stacks_ev": 0.373, "with_the_glass_edges_from": {"r2scan": {"electron_barrier_ev": 0.879, "hole_barrier_ev": 1.335}, "hse06": {"electron_barrier_ev": 1.195, "hole_barrier_ev": 2.001}, "dielectric_dependent_pbe0_at_rest": {"electron_barrier_ev": 1.545, "hole_barrier_ev": 2.369}}, "tests_of_the_structures": {"stacks": {"calculated": 10, "passed": 10}, "cells_of_the_glass": {"calculated": 6, "passed": 5, "partly_crystallised": 1}}, "definitions": "The barrier for holes is the channel's valence edge less the insulator's, and that for electrons is the insulator's conduction edge less the channel's. By our own rule, the glass's valence edge passes over one filled level for every 20 anions, which in oxides usually puts it 0.2 to 0.7 eV under the highest, and with nitrogen can put it further. Its conduction edge passes over up to as many empty levels that are spread over fewer than ten atoms.", "run_times": ["r²SCAN and HSE06 on the channel's crystal in our DFT code (8 atoms): 26 s on 16 vCPUs (Intel Xeon).", "melt, quench and vibrations of the glass with PET-MAD, 6 runs (93 atoms): 1,514 to 1,642 s each on 4 vCPUs (AMD EPYC).", "r²SCAN relaxation of the glass in our DFT code, 6 runs (93 atoms): 165 to 1,077 s each on 16 vCPUs (AMD EPYC, Intel Xeon).", "levels of the glass in our DFT code, once with HSE06 and twice with dielectric-dependent PBE0, 6 runs (93 atoms): 235 to 712 s each on 16 vCPUs (AMD EPYC, Intel Xeon).", "melt and quench of the insulator on the channel with PET-MAD, 10 runs (202 atoms): 482 to 1,127 s each on 16 vCPUs (AMD EPYC, Intel Xeon).", "r²SCAN relaxation of the stack in our DFT code, 10 runs (202 atoms): 127 to 354 s each on 16 vCPUs (AMD EPYC, Intel Xeon)."]}